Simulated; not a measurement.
{"formula": "VFe2Pt3", "space_group": "P4/mmm", "property": "relaxed structure and formation energy", "method": {"name": "r²SCAN", "program": "our DFT code", "known_error": "On magnetic metals in our tests, it missed measured formation enthalpies by 0.08 eV per atom and volumes by 2% on average. Its competing phases and elements may have used any of our builds. Put on one zero, their energies agreed within 0.13 meV per atom in nine of ten, but about one magnetic run in fifty ended in another state."}, "notes": ["A learned potential took the relaxation's first steps, and DFT finished it. No distortion of lower symmetry was looked for, except any that an order of spins or orbitals brings, so the crystal may be unstable against one.", "The values with spin–orbit coupling rest on a further run, with no atom moved and the spins started along c. All the others leave it out. In our tests on six compounds, our DFT code and VASP differed by 0.01 eV per atom on average in the coupling's effect on the formation energy.", "The hull is built from a list of measured and predicted phases of these elements, in the same method. Most of those were relaxed by a learned potential and then loosely by DFT, which in a few left the potential's cell as it was.", "In our tests the cohesive energies of 22 transition metals missed by 0.4 eV per atom on average, and a compound carries its elements' errors in proportion.", "The states at the Fermi level are averaged over about 0.1 eV.", "A label such as Pt1 counts that element's sites, in the structure's order.", "The formation energy is relative to bcc V, ferromagnetic bcc Fe and fcc Pt.", "Our list of phases has no other structure of this formula, so none was compared.", "r²SCAN puts the magnetic metals Cr, Fe and Co too low in energy beside many of their compounds, so one that has been made can seem unstable, most of all where that element is among its competing phases. In our tests, the formation energies of CoSb, Co₂P, Zr₂Co, HfCo₂, FeGe, FeSi and Cr₃Si lay about 0.1 to 0.2 eV per atom above measured ones, but those of Pt's alloys with Cr or Fe (CrPt₃, FePt, FePt₃ and Fe₃Pt) lay about as far below.", "r²SCAN can give a metal moments that are too large, or that the real one lacks, and can choose the wrong order."], "structure": {"cell": {"a": 2.72, "c": 11.292}, "sites": [["V", "1a", 0, 0, 0], ["Fe", "2g", 0, 0, 0.3349], ["Pt", "1d", 0.5, 0.5, 0.5], ["Pt", "2h", 0.5, 0.5, 0.1656]], "relaxed_in": "r²SCAN", "before_relaxation": {"source": "a calculated one from the Alexandria database", "space_group": "P4/mmm", "cell": {"a": 2.735, "c": 11.342}, "sites": [["V", "1a", 0, 0, 0], ["Fe", "2g", 0, 0, 0.3353], ["Pt", "1d", 0.5, 0.5, 0.5], ["Pt", "2h", 0.5, 0.5, 0.165]]}}, "values": {"formation_energy_eV_per_atom": -0.438, "energy_above_hull_meV_per_atom": 45, "cohesive_energy_eV_per_atom": 5.61, "band_gap_eV": 0.0, "states_at_fermi_level_per_eV_per_atom": 0.49, "unenhanced_sommerfeld_coefficient_mJ_per_K2_per_mol_of_atoms": 1.15, "density_g_per_cm3": 14.87, "volume_Å3_per_atom": 13.92, "magnetic_order": "antiferromagnetic", "kind_of_order_is_decided_in_this_method": true, "net_moment_μB_per_formula_unit": 0.0, "formation_energy_with_spin_orbit_eV_per_atom": -0.427, "band_gap_with_spin_orbit_eV": 0.0, "states_at_fermi_level_with_spin_orbit_per_eV_per_atom": 0.5, "dimensions_of_bonding": 3, "is_polar": false, "nearest_neighbours_Å": {"Fe–Pt": 2.68, "V–Pt": 2.68}, "neighbours": {"V": "8 Pt at 2.68 Å and 4 V at 2.72 Å [cuboctahedron]", "Fe": "8 Pt (4 at 2.68 and 4 at 2.71 Å) and 4 Fe at 2.72 Å [cuboctahedron]", "Pt1": "8 Fe at 2.68 Å and 4 Pt at 2.72 Å [cuboctahedron]", "Pt2": "4 V at 2.68 Å, 4 Fe at 2.71 Å and 4 Pt at 2.72 Å [cuboctahedron]"}, "shortest_distances_of_other_pairs_Å": {"V–Fe": 3.78}, "lowest_mixture_of_other_formulas": [{"formula": "VFe5Pt6", "space_group": "Cmmm", "share_of_atoms": 0.5, "formation_energy_eV_per_atom": -0.417, "structure_is_from": "Alexandria"}, {"formula": "VFePt2", "space_group": "Pmmn", "share_of_atoms": 0.5, "formation_energy_eV_per_atom": -0.55, "structure_is_by_analogy": true}], "energy_above_that_mixture_meV_per_atom": 45}, "run_times": {"relaxation_and_ground_state": ["The learned potential PET-OMat, first guess at the structure, which DFT may not use (6 atoms): 6 s on 4 vCPUs (AMD EPYC).", "Our DFT code, r²SCAN single point, 2 runs (spin-polarised): 24 s (6 atoms, 98 k-points) and 58 s (12 atoms, 196 k-points, light settings) on 4 vCPUs (Intel Xeon).", "Our DFT code, r²SCAN relaxation, 5 runs (spin-polarised): from 13 s (6 atoms, 484 k-points, 6 steps) to 30 s (12 atoms, 252 k-points, 6 steps) on 16 vCPUs, summing to 95 s.", "Our DFT code, r²SCAN single point, 17 runs: from 10 s (6 atoms, 392 k-points, light settings) to 50 s (12 atoms, 200 k-points, spin-polarised, light settings) on 4 vCPUs (Intel Xeon), summing to 6.6 min.", "Our DFT code, r²SCAN single point (24 atoms, 128 k-points, spin-polarised, light settings): 39 s on 16 vCPUs (Intel Xeon).", "Our DFT code, r²SCAN single point with band energies (6 atoms, 972 k-points, bands at 241 k-points, spin-polarised): 9 s on 16 vCPUs (AMD EPYC).", "Our DFT code, r²SCAN single point with density of states (6 atoms, 363 k-points, 2,904-point k-mesh for the density of states, spin-polarised): 25 s on 16 vCPUs (Intel Xeon).", "Our DFT code, r²SCAN+SOC single point with density of states (6 atoms, 363 k-points, 2,904-point k-mesh for the density of states): 38 s on 16 vCPUs (Intel Xeon).", "Together these used 87 vCPU-minutes."]}}